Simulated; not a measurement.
{"material": "amorphous Ge₂₂Se₅₃Te₂₅", "family": "infrared chalcogenide glasses", "design": {"base": "Se", "second": "Ge", "second_percent": 22, "third": "Te", "third_percent": 25, "fourth": null, "fourth_percent": 0}, "nominal_atomic_percent": {"Ge": 22.0, "Se": 53.0, "Te": 25.0}, "method": "One cell of this glass, which learned potentials quenched from the melt and DFT then relaxed. One cell's values scatter about the glass's. The melts were cooled under a load, which was chosen to bring six trial glasses near their measured densities. So fast a quench leaves more disorder than a real glass has, and the composition may really crystallise or unmix. VASP then calculated the cells in r²SCAN+rVV10 at one k-point, without spin. A cell counts as relaxed if no force is over 0.15 eV/Å. A learned potential proposes how the ions follow a strain or a field, and directions in which it slides are pinned. That can leave one cell's modulus a fifth too high. The moduli are Voigt's averages, an upper bound. Neighbours are counted within 0.4 Å of the sum of their covalent radii but not across four-membered rings, and their means are over the atoms. The mean bond length averages each kind of bond's median. The formation energy is from the elements' crystals and molecules, whose runs had their own cutoff and k-meshes, with no correction. The electrons' responses are plain r²SCAN's. The spectrum is of independent electrons on a finer mesh, with the empty bands raised by HSE06's shift. Tauc's line is fitted where α is 100,000 to 400,000 per cm. The index is at 1550 nm, from that spectrum alone. The index leaves out the defects' absorption, below the Tauc gap or under 0.25 eV in r²SCAN. A nearly gapless cell's index can be a fifth from the others'.", "check_against_measurements": {"summary": "Against measurements on chalcogenide films and glasses, this method's mean error, and its root-mean-square error in a change, were: density 3% low and 4% (32 cases, and 1 with no value); Young's modulus 14% low and 20% (32 cases); index 7% high and 11% (18 cases); dielectric constant κ 4% high and 24% (8 cases, and 2 with no value); Tauc gap 22% low and 29% (27 cases). Over amorphous materials of all sorts, they were 1% high and 2% for 50 bond lengths, and 1% high and 13% for 53 coordination numbers. Between like materials the Tauc gap did no better than predicting no change. There were too few cases to judge dielectric constant κ. No formation energy or thermal conductivity was compared.", "properties": {"density": {"bar": "met", "least_change_taken_as_resolved": "10%"}, "Young's modulus": {"bar": "missed, with an error in a change of 20%, against a bar of 13% and 44% for predicting no change", "least_change_taken_as_resolved": "22%"}, "refractive index": {"bar": "missed, with an error in a change of 11%, against a bar of 3.5% and 22% for predicting no change", "least_change_taken_as_resolved": "13%"}, "mean bond length": {"bar": "missed, with an error in a change of 2.7% among films, against a bar of 2% and 22% for predicting no change", "least_change_taken_as_resolved": "4%"}, "mean coordination number": {"bar": "missed, with an error in a change of 13% (15% among films), against a bar of 10% and 69% for predicting no change", "least_change_taken_as_resolved": "17%"}}, "failed": {"Tauc gap, between like materials": "an error in a change of 29%, against a bar of 9% and 24% for predicting no change"}}, "atoms_in_the_cell": {"Ge": 22, "Se": 53, "Te": 25}, "density_g_per_cm3": 4.613, "youngs_modulus_gpa": 17.585, "mean_coordination": 2.44, "mean_bond_length_angstrom": 2.467, "formation_energy_ev_per_atom": -0.097, "bulk_modulus_gpa": 13.632, "shear_modulus_gpa": 6.842, "failures": [], "structure_from_the_learned_potential": {"cubic_cell_side_angstrom": 14.699, "positions_angstrom": {"Ge": [[13.903, 4.288, 8.95], [0.389, 9.307, 14.222], [5.021, 11.884, 12.154], [12.718, 10.182, 12.602], [0.285, 7.2, 2.292], [4.891, 7.377, 6.085], [4.854, 9.955, 3.827], [5.315, 12.331, 0.503], [2.714, 4.936, 7.844], [2.83, 12.974, 9.374], [3.651, 4.141, 2.095], [7.609, 9.583, 6.426], [10.361, 3.307, 2.539], [2.353, 6.398, 14.145], [12.633, 1.277, 0.696], [14.346, 11.263, 9.622], [3.701, 0.371, 2.423], [8.496, 4.52, 10.909], [10.983, 12.158, 10.456], [7.808, 7.851, 11.875], [2.403, 4.948, 10.75], [9.653, 0.829, 11.557]], "Se": [[9.337, 13.793, 9.943], [3.378, 12.428, 13.799], [13.244, 9.315, 10.422], [3.534, 3.373, 9.41], [6.669, 7.754, 7.635], [4.975, 9.604, 11.451], [1.641, 4.084, 3.402], [5.709, 4.164, 3.317], [14.265, 11.025, 7.258], [14.527, 11.47, 13.442], [1.595, 6.308, 4.093], [7.192, 9.76, 10.619], [4.252, 5.078, 6.057], [11.854, 14.087, 14.177], [2.089, 8.357, 12.844], [0.23, 0.853, 0.698], [1.265, 9.283, 1.711], [7.16, 8.125, 14.173], [5.652, 7.727, 3.896], [11.761, 1.421, 2.894], [8.463, 11.305, 7.813], [2.592, 9.85, 4.621], [8.491, 2.501, 1.326], [12.565, 6.222, 8.861], [9.26, 8.927, 4.867], [2.448, 6.825, 9.249], [0.646, 3.992, 7.062], [1.905, 10.952, 10.262], [3.175, 8.923, 6.709], [12.764, 10.126, 4.266], [11.516, 2.324, 11.301], [12.116, 3.245, 14.102], [9.642, 0.015, 13.81], [0.286, 5.691, 0.4], [3.975, 6.341, 1.167], [2.539, 12.662, 7.034], [5.058, 13.274, 10.191], [3.556, 4.909, 12.776], [9.996, 5.364, 12.565], [9.807, 4.325, 4.594], [3.582, 2.155, 0.757], [12.946, 8.267, 13.948], [0.101, 4.563, 11.168], [10.109, 7.462, 11.506], [13.156, 13.174, 10.407], [6.108, 11.189, 5.459], [6.617, 5.98, 10.979], [9.526, 4.518, 8.76], [5.877, 14.089, 2.015], [10.6, 11.217, 12.616], [1.472, 0.138, 9.899], [6.956, 12.301, 13.472], [5.193, 10.139, 1.495]], "Te": [[12.295, 4.372, 5.323], [6.747, 1.655, 7.659], [12.601, 6.871, 6.304], [7.434, 2.201, 11.482], [10.665, 1.091, 6.756], [2.319, 12.845, 2.217], [12.797, 1.875, 9.096], [2.581, 1.059, 12.043], [9.321, 7.842, 0.736], [0.353, 2.181, 13.122], [10.166, 10.455, 1.186], [9.221, 14.169, 4.955], [7.119, 1.214, 4.948], [7.123, 4.609, 1.221], [3.232, 1.377, 4.813], [12.106, 12.248, 6.814], [12.826, 12.018, 2.537], [12.537, 7.797, 3.105], [10.536, 10.096, 8.841], [7.28, 4.343, 7.599], [4.498, 13.914, 5.977], [8.612, 10.922, 3.355], [0.08, 13.669, 3.664], [13.142, 0.065, 6.107], [11.764, 5.012, 1.209]]}}, "structure_relaxed_by_dft": {"cubic_cell_side_angstrom": 14.783, "positions_angstrom": {"Ge": [[13.962, 4.487, 9.033], [0.45, 9.332, 14.282], [5.05, 11.919, 12.2], [12.861, 10.208, 12.638], [0.272, 7.239, 2.272], [4.902, 7.535, 6.163], [4.892, 10.054, 3.853], [5.282, 12.355, 0.508], [2.713, 5.078, 7.955], [2.833, 13.095, 9.502], [3.607, 4.129, 2.192], [7.62, 9.756, 6.523], [10.325, 3.181, 2.647], [2.362, 6.39, 14.284], [12.762, 1.334, 0.768], [14.445, 11.318, 9.609], [3.615, 0.29, 2.379], [8.719, 4.521, 10.797], [11.062, 12.228, 10.531], [7.989, 7.809, 11.95], [2.355, 5.048, 10.867], [9.933, 0.836, 11.646]], "Se": [[9.354, 13.831, 10.157], [3.368, 12.397, 13.847], [13.329, 9.38, 10.43], [3.466, 3.454, 9.509], [6.628, 7.96, 7.764], [5.093, 9.703, 11.282], [1.56, 4.142, 3.468], [5.651, 4.265, 3.454], [14.334, 11.011, 7.243], [14.685, 11.486, 13.467], [1.554, 6.376, 4.114], [7.4, 9.779, 10.746], [4.19, 5.247, 6.115], [12.131, 14.189, 14.284], [2.211, 8.369, 12.998], [0.312, 1.15, 0.897], [1.249, 9.341, 1.726], [7.377, 7.834, 14.261], [5.725, 7.838, 3.984], [11.792, 1.326, 2.927], [8.527, 11.48, 7.897], [2.617, 9.951, 4.636], [8.426, 2.356, 1.471], [12.512, 6.336, 8.814], [9.394, 9.061, 5.094], [2.482, 6.951, 9.395], [0.624, 4.223, 7.128], [1.934, 11.019, 10.3], [3.23, 9.141, 6.756], [12.882, 10.096, 4.145], [12.156, 1.735, 11.446], [12.094, 3.262, 14.254], [9.897, 14.777, 13.905], [0.247, 5.712, 0.405], [3.949, 6.311, 1.259], [2.592, 12.765, 7.148], [5.041, 13.452, 10.336], [3.552, 4.935, 12.87], [10.422, 5.329, 12.259], [9.874, 4.103, 4.777], [3.686, 2.164, 0.801], [13.121, 8.254, 13.941], [0.029, 4.734, 11.28], [10.283, 7.514, 11.389], [13.257, 13.231, 10.411], [6.098, 11.335, 5.493], [6.813, 5.937, 11.033], [9.504, 4.485, 8.555], [5.82, 14.111, 2.039], [10.782, 11.308, 12.726], [1.479, 0.203, 9.994], [6.961, 12.271, 13.577], [5.254, 10.176, 1.514]], "Te": [[12.386, 4.329, 5.345], [6.348, 1.911, 7.441], [12.577, 6.874, 6.269], [7.739, 2.247, 11.592], [10.578, 0.8, 6.843], [2.231, 12.859, 2.108], [12.929, 2.046, 9.023], [2.592, 1.106, 12.134], [9.639, 7.962, 0.58], [0.458, 2.317, 13.329], [10.075, 10.638, 1.179], [8.879, 14.172, 5.136], [7.112, 1.454, 4.798], [7.1, 4.499, 1.355], [3.065, 1.286, 4.752], [12.164, 12.261, 6.857], [12.827, 12.031, 2.4], [12.578, 7.846, 2.987], [10.528, 10.174, 8.946], [7.171, 4.521, 7.543], [4.471, 14.072, 6.025], [8.577, 10.884, 3.428], [14.756, 13.627, 3.592], [13.1, 0.002, 6.036], [11.605, 4.976, 1.284]]}}, "run_times": ["melt and quench on a learned NEP in LAMMPS, and an anneal on PET-MAD-S 1.6, 6 runs (100 atoms): 656 to 693 s each on 4 vCPUs (Intel Xeon).", "r²SCAN+rVV10 relaxation in VASP, 6 runs (100 atoms): 715 to 3,856 s each on 16 vCPUs (AMD EPYC, Intel Xeon).", "r²SCAN response to a field in VASP, 3 runs (100 atoms): 1,341 to 2,072 s each on 16 vCPUs (AMD EPYC, Intel Xeon).", "r²SCAN+rVV10 force constants in VASP, 3 runs (100 atoms): 494 to 791 s each on 16 vCPUs (AMD EPYC).", "r²SCAN+rVV10 elastic constants in VASP, 6 runs (100 atoms): 913 to 1,712 s each on 16 vCPUs (AMD EPYC, Intel Xeon).", "HSE06 levels in VASP, 4 runs (100 atoms): 195 to 284 s each on 16 vCPUs (AMD EPYC).", "r²SCAN optical spectrum in VASP, 4 runs (100 atoms): 480 to 835 s each on 16 vCPUs (AMD EPYC).", "r²SCAN response to a field in VASP, with no result: 76 s on 16 vCPUs (Intel Xeon)."]}